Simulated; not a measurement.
{"formula": "Hf2Ta4Ge3C3", "space_group": "C2/c", "property": "relaxed structure and formation energy", "method": {"name": "r²SCAN", "program": "dft", "known_error": "On alloys and other crystals with few anions or none in our tests, it missed measured formation enthalpies by 0.05 eV per atom and volumes by 1.5% on average. Its competing phases and elements may have used any of our builds. Put on one zero, their energies agreed within 0.13 meV per atom in nine of ten, but about one magnetic run in fifty ended in another state."}, "notes": ["A learned potential took the relaxation's first steps, and DFT finished it. No distortion of lower symmetry was looked for, except any that an order of spins or orbitals brings, so the crystal may be unstable against one.", "The values with spin–orbit coupling rest on a further run, with no atom moved. All the others leave it out.", "The hull is built from a list of measured and predicted phases of these elements, in the same method. Most of those were relaxed by a learned potential and then loosely by DFT, which in a few left the potential's cell as it was.", "In our tests the cohesive energies of 22 transition metals missed by 0.4 eV per atom on average, and a compound carries its elements' errors in proportion.", "The states at the Fermi level are averaged over about 0.1 eV.", "A label such as Ta1 counts that element's sites, in the structure's order.", "Our list of phases has no other structure of this formula, so none was compared."], "structure": {"cell": {"a": 9.693, "b": 5.596, "c": 13.331, "beta": 104.05}, "sites": [["Hf", "8f", 0.0485, 0.0818, 0.8998], ["Ta", "8f", 0.1132, 0.414, 0.0897], ["Ta", "8f", 0.2216, 0.4181, 0.4103], ["Ge", "4e", 0, 0.5594, 0.25], ["Ge", "8f", 0.1786, 0.0945, 0.2506], ["C", "4c", 0.25, 0.25, 0], ["C", "8f", 0.0835, 0.2503, 0.5]], "relaxed_in": "r²SCAN", "before_relaxation": {"source": "a calculated one from the Open Quantum Materials Database", "space_group": "C2/c", "cell": {"a": 9.664, "b": 5.58, "c": 13.554, "beta": 103.84}, "sites": [["Hf", "8f", 0.0489, 0.0827, 0.901], ["Ta", "8f", 0.1131, 0.4135, 0.0893], ["Ta", "8f", 0.2217, 0.4179, 0.4108], ["Ge", "4e", 0, 0.5585, 0.25], ["Ge", "8f", 0.1782, 0.0932, 0.2508], ["C", "4c", 0.25, 0.25, 0], ["C", "8f", 0.0836, 0.2503, 0.5]]}}, "values": {"formation_energy_eV_per_atom": -0.651, "energy_above_hull_meV_per_atom": 30, "cohesive_energy_eV_per_atom": 7.24, "band_gap_eV": 0.0, "states_at_fermi_level_per_eV_per_atom": 0.45, "unenhanced_sommerfeld_coefficient_mJ_per_K2_per_mol_of_atoms": 1.07, "density_g_per_cm3": 12.64, "volume_Å3_per_atom": 14.61, "magnetic_order": "none", "formation_energy_with_spin_orbit_eV_per_atom": -0.654, "band_gap_with_spin_orbit_eV": 0.0, "states_at_fermi_level_with_spin_orbit_per_eV_per_atom": 0.44, "dimensions_of_bonding": 3, "is_polar": false, "nearest_neighbours_Å": {"Ta–C": 2.19, "Hf–C": 2.27, "Ta–Ge": 2.74}, "neighbours": {"Hf": "3 C (2 at 2.27 and 1 at 2.28 Å), 3 Ge (1 at 2.77, 1 at 2.78 and 1 at 2.79 Å), 8 Ta (2 at 3.08, 2 at 3.21 and 4 at 3.25 Å) and 1 Hf at 3.17 Å", "Ta1 and Ta2": "3 C at 2.19 to 2.21 Å, 3 Ge at 2.74 to 2.75 Å, 5 Ta at 2.99 to 3.25 Å and 4 Hf at 3.08 to 3.25 Å", "Ge1 and Ge2": "4 Ta at 2.74 to 2.75 Å, 2 Hf at 2.77 to 2.79 Å and 4 Ge at 3.12 Å", "C1 and C2": "4 Ta at 2.19 to 2.21 Å and 2 Hf at 2.27 to 2.28 Å [CTa₄Hf₂ octahedron, angles 85 to 95°]"}, "lowest_mixture_of_other_formulas": [{"formula": "Hf2Ta3Ge4", "space_group": "P2_1/c", "share_of_atoms": 0.414, "formation_energy_eV_per_atom": -0.59, "structure_is_from": "Alexandria"}, {"formula": "HfTaC2", "space_group": "R-3m", "share_of_atoms": 0.299, "formation_energy_eV_per_atom": -0.931, "structure_is_from": "the Materials Project"}, {"formula": "Ta6C5", "space_group": "P3_112", "share_of_atoms": 0.221, "formation_energy_eV_per_atom": -0.718, "structure_is_by_analogy": true}, {"formula": "Ge", "share_of_atoms": 0.066}], "energy_above_that_mixture_meV_per_atom": 30}, "notes_on_the_results": {"notes": ["Through its 3 C, Hf shares edges with 1 Hf and 2 Ta, and corners with 1 Hf (Hf–C–Hf 180°) and 8 Ta. Through its 3 C, each Ta shares edges with 1 Hf and 2 Ta, and corners with 4 Hf and 5 Ta (Ta–C–Ta 94 to 180°). That count leaves out Ge.", "The formation energy is relative to hcp Hf, bcc Ta, diamond Ge and graphite.", "No lower state came from starting with parallel or opposed spins."]}, "run_times": {"relaxation_and_ground_state": ["The learned potential PET-MAD, first guess at the structure, which DFT may not use (24 atoms): 13 s on 4 vCPUs (Intel Xeon).", "r²SCAN single point (24 atoms, 30 k-points, spin-polarised): 67 s on 4 vCPUs (Intel Xeon).", "r²SCAN single point, 12 runs: from 7 s (24 atoms, 96 k-points, light settings) to 52 s (24 atoms, 90 k-points, spin-polarised, light settings) on 16 vCPUs, summing to 5.0 min.", "r²SCAN relaxation, 2 runs (24 atoms): 38 s (120 k-points, 6 steps) and 65 s (240 k-points, 4 steps) on 16 vCPUs (Intel Xeon).", "r²SCAN single point with band energies (24 atoms, 144 k-points, bands at 215 k-points): 95 s on 16 vCPUs (Intel Xeon).", "r²SCAN single point with density of states (24 atoms, 54 k-points, 432-point k-mesh for the density of states): 38 s on 16 vCPUs (Intel Xeon).", "r²SCAN+SOC single point with density of states (24 atoms, 54 k-points, 432-point k-mesh for the density of states): 2.5 min on 16 vCPUs (Intel Xeon).", "Together these used 3.2 vCPU-hours."]}}